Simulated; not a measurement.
{"formula": "Li6ZnI8", "space_group": "Fm-3m", "property": "orbital make-up of the electronic states", "method": {"name": "r²SCAN+rVV10, with Löwdin's projections of the states", "program": "our DFT code", "known_error": "In our tests on 61 crystals, our DFT code and VASP agreed within 0.05 eV on a centre and 1 point on a share nine times in ten, but another choice of orbitals often changes a share by 10 to 60% of itself, and typically moves a centre by 0.1 eV, or by 0.3 for an early metal's d and 0.7 for a metal's p."}, "notes": ["Our DFT code projects the states on free atoms' orbitals, made orthogonal by Löwdin's method, and our own script averages over energy, so counts and shares are approximate.", "A shell's centre is the mean energy of the middle 80% of its filled states, over all its element's atoms, and its marks are the means around their 10% and 90% points. Its count includes its share of the bonds, so a formally empty shell has one too.", "In our tests against measurement (in arXiv:1505.05245 and arXiv:2007.11150), r²SCAN put the d states of Zn and Cd 1.6 to 3.2 eV too high.", "Energies are from the valence-band top, and states are counted down to −17 eV. A shell may have gaps between its marks, so its centre is a mean and needn't be a level. Weight in a distant band can pull a mark far out, and the centre too.", "The shares of the highest filled and the lowest empty state are means over any states that are degenerate with them. Those within 0.3 eV can differ, since a flatter band nearby can outweigh that state.", "These states are calculated without spin–orbit coupling, which would split I 5p.", "The remaining notes are on the crystal's structure and ground state.", "The gap of a halide in r²SCAN+rVV10 is typically 25 to 35% too narrow, by our tests.", "With spin–orbit coupling a gap in r²SCAN+rVV10 is usually too narrow, so it needn't be nearer the real one than the gap without."], "caution": "Some of these results are doubtful; see the notes after them.", "structure": {"cell": {"a": 11.858}, "sites": [["Li", "24d", 0, 0.25, 0.25], ["Zn", "4a", 0, 0, 0], ["I", "8c", 0.25, 0.25, 0.25], ["I", "24e", 0.2418, 0, 0]], "relaxed_in": "r²SCAN+rVV10", "starting_structure": "a calculated one from the Open Quantum Materials Database"}, "values": {"filled_shells": {"Zn 3d": {"electrons_per_atom": 10.0, "centre_eV": -6.03, "lower_mark_eV": -6.1, "upper_mark_eV": -6.0}, "I 5p": {"electrons_per_atom": 5.6, "centre_eV": -1.45, "lower_mark_eV": -2.9, "upper_mark_eV": -0.3}}, "shares_within_0.3_eV_of_the_valence_band_top_percent": {"I 5p": 98, "Zn 3d": 1, "the rest": 1}, "shares_within_0.3_eV_of_the_conduction_band_bottom_percent": {"I 5p": 32, "the rest": 68}, "shares_of_the_highest_filled_state_percent": {"I 5p": 99, "Zn 3d": 1, "the rest": 1}, "shares_of_the_lowest_empty_state_percent": {"I 5p": 30, "the rest": 70}}, "ground_state": {"method": "r²SCAN+rVV10", "program": "our DFT code", "energy_above_hull_meV_per_atom": 24, "magnetic_order": "none"}, "notes_on_the_results": {"notes": ["The rest of the states lies in shells that aren't named, such as most elements' outer s, or in no orbital, as between the atoms. At the conduction-band bottom it is so large that the named shells are a poor description. Most metals' empty p shells aren't projected on, so their neighbours' counts and shares take in part of that weight."]}, "run_times": {"this_property": ["Our DFT code, r²SCAN+rVV10 single point with density of states (15 atoms, 4×4×4 k-mesh, 8×8×8 k-mesh for the density of states): 20 s on 16 vCPUs (Intel Xeon)."]}}